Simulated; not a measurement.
{"series": "Ions by the loss of PF3 from MH(PF3)2, in the gas", "what_changes": "the central atom, M", "about": "These values are gathered from the members' own records, and the series may have further members that aren't given here. A pair of members is compared in the methods that have both. The methods disagree on it if two put it in opposite orders, each by more than any stated margin, and it's otherwise too close to tell if one is within that margin. Signs are counted likewise. A percentage is null where the mean size is within the margin. Agreement between methods doesn't show that they're right.", "quantities": [{"quantity": "the threshold at 0 K of dissociative attachment, with the electron on what is lost, in eV", "methods_and_checks": ["A threshold is the least energy that an electron has to bring for the parts at rest, with no barrier or resonance calculated, and a negative one means that the step gives out energy. Single points in PySCF, in a triple-zeta basis with diffuse functions (quadruple zeta for CCSD(T)), on ωB97X-D3(BJ) structures, with a shared spin–orbit shift and, unless the value is vertical, zero-point energy. A member may never have been made. Each ion has the lowest form that any start reached. Other isomers weren't searched for, and may lie lower. Thresholds of attachment aren't checked against measurements."], "members": [{"member": "e⁻ + RuH(PF3)2 → RuH(PF3) + PF3⁻", "ωB97M-V": 1.86, "PBE0-D3(BJ)": 1.92, "r²SCAN-D4": 2.02, "B2GP-PLYP-D3(BJ)": 2.14}, {"member": "e⁻ + RhH(PF3)2 → RhH(PF3) + PF3⁻", "ωB97M-V": 1.81, "PBE0-D3(BJ)": 1.8, "r²SCAN-D4": 1.86, "B2GP-PLYP-D3(BJ)": 1.96}, {"member": "e⁻ + IrH(PF3)2 → IrH(PF3) + PF3⁻", "ωB97M-V": 2.32, "PBE0-D3(BJ)": 2.3, "r²SCAN-D4": 2.32, "B2GP-PLYP-D3(BJ)": 2.4}], "agreement": {"margin": 0.05, "all methods": {"on_each_member's_sign": {"agree": 3, "disagree": 0}, "on_each_pair's_order": {"agree": 2, "disagree": 0, "too_close_to_tell": 1}}, "PBE0-D3(BJ) against ωB97M-V": {"on_each_member's_sign": {"agree": 3, "disagree": 0}, "on_each_pair's_order": {"agree": 2, "disagree": 0, "too_close_to_tell": 1}, "mean_difference": 0.01, "mean_absolute_difference_as_percent_of_the_mean_size": 1.5, "mean_absolute_difference_in_changes_between_members_as_percent_of_their_mean_size": 15.7}, "r²SCAN-D4 against ωB97M-V": {"on_each_member's_sign": {"agree": 3, "disagree": 0}, "on_each_pair's_order": {"agree": 2, "disagree": 0, "too_close_to_tell": 1}, "mean_difference": 0.07, "mean_absolute_difference_as_percent_of_the_mean_size": 3.5, "mean_absolute_difference_in_changes_between_members_as_percent_of_their_mean_size": 31.4}, "B2GP-PLYP-D3(BJ) against ωB97M-V": {"on_each_member's_sign": {"agree": 3, "disagree": 0}, "on_each_pair's_order": {"agree": 2, "disagree": 0, "too_close_to_tell": 1}, "mean_difference": 0.17, "mean_absolute_difference_as_percent_of_the_mean_size": 8.5, "mean_absolute_difference_in_changes_between_members_as_percent_of_their_mean_size": 39.2}}}, {"quantity": "the threshold at 0 K of dissociative ionisation, in eV", "methods_and_checks": ["A threshold is the least energy that an electron has to bring for the parts at rest, with no barrier or resonance calculated, and a negative one means that the step gives out energy. Single points in PySCF, in a triple-zeta basis with diffuse functions (quadruple zeta for CCSD(T)), on ωB97X-D3(BJ) structures, with a shared spin–orbit shift and, unless the value is vertical, zero-point energy. A member may never have been made. Each ion has the lowest form that any start reached. Other isomers weren't searched for, and may lie lower. The check that follows covers only the members that are marked as within it. On 16 measured thresholds of dissociative ionisation (of halomethanes, three hydrides and three carbonyls), ωB97M-V is off by a mean of 0.25 eV (2.1%), which passes the limit of 3% that was set beforehand, as do its trends."], "members": [{"member": "e⁻ + RuH(PF3)2 → RuH(PF3)⁺ + PF3 + 2 e⁻", "ωB97M-V": 9.25, "PBE0-D3(BJ)": 9.48, "r²SCAN-D4": 9.7, "B2GP-PLYP-D3(BJ)": 9.73}, {"member": "e⁻ + RhH(PF3)2 → RhH(PF3)⁺ + PF3 + 2 e⁻", "ωB97M-V": 9.34, "PBE0-D3(BJ)": 9.49, "r²SCAN-D4": 9.64, "B2GP-PLYP-D3(BJ)": 9.74}, {"member": "e⁻ + IrH(PF3)2 → IrH(PF3)⁺ + PF3 + 2 e⁻", "ωB97M-V": 9.78, "PBE0-D3(BJ)": 10.0, "r²SCAN-D4": 10.1, "B2GP-PLYP-D3(BJ)": 10.16}], "agreement": {"margin": 0.05, "all methods": {"on_each_member's_sign": {"agree": 3, "disagree": 0}, "on_each_pair's_order": {"agree": 2, "disagree": 1}}, "PBE0-D3(BJ) against ωB97M-V": {"on_each_member's_sign": {"agree": 3, "disagree": 0}, "on_each_pair's_order": {"agree": 2, "disagree": 0, "too_close_to_tell": 1}, "mean_difference": 0.2, "mean_absolute_difference_as_percent_of_the_mean_size": 2.1, "mean_absolute_difference_in_changes_between_members_as_percent_of_their_mean_size": 15.1}, "r²SCAN-D4 against ωB97M-V": {"on_each_member's_sign": {"agree": 3, "disagree": 0}, "on_each_pair's_order": {"agree": 2, "disagree": 1}, "mean_difference": 0.357, "mean_absolute_difference_as_percent_of_the_mean_size": 3.8, "mean_absolute_difference_in_changes_between_members_as_percent_of_their_mean_size": 28.3}, "B2GP-PLYP-D3(BJ) against ωB97M-V": {"on_each_member's_sign": {"agree": 3, "disagree": 0}, "on_each_pair's_order": {"agree": 2, "disagree": 0, "too_close_to_tell": 1}, "mean_difference": 0.42, "mean_absolute_difference_as_percent_of_the_mean_size": 4.4, "mean_absolute_difference_in_changes_between_members_as_percent_of_their_mean_size": 18.9}}}, {"quantity": "the threshold at 0 K of dissociative attachment, with the electron on what remains, in eV", "methods_and_checks": ["A threshold is the least energy that an electron has to bring for the parts at rest, with no barrier or resonance calculated, and a negative one means that the step gives out energy. Single points in PySCF, in a triple-zeta basis with diffuse functions (quadruple zeta for CCSD(T)), on ωB97X-D3(BJ) structures, with a shared spin–orbit shift and, unless the value is vertical, zero-point energy. A member may never have been made. Each ion has the lowest form that any start reached. Other isomers weren't searched for, and may lie lower. Thresholds of attachment aren't checked against measurements."], "members": [{"member": "e⁻ + RuH(PF3)2 → RuH(PF3)⁻ + PF3", "note": "ωB97M-V lies 0.30 eV outside the other functionals' range for this value, so the main value is unsure. In smaller compounds of transition metals where it did so, CCSD(T) usually lay towards the others. In r²SCAN-D4, RuH(PF3)⁻ slid away from the electronic state that it started in.", "ωB97M-V": 0.17, "PBE0-D3(BJ)": 0.54, "r²SCAN-D4": 0.52, "B2GP-PLYP-D3(BJ)": 0.47}, {"member": "e⁻ + RhH(PF3)2 → RhH(PF3)⁻ + PF3", "ωB97M-V": -0.04, "PBE0-D3(BJ)": 0.17, "r²SCAN-D4": 0.27, "B2GP-PLYP-D3(BJ)": 0.12}, {"member": "e⁻ + IrH(PF3)2 → IrH(PF3)⁻ + PF3", "note": "The spin–orbit shift, which is only rough for a transition metal's ions, is 0.31 eV for this value.", "ωB97M-V": -0.37, "PBE0-D3(BJ)": -0.1, "r²SCAN-D4": -0.04, "B2GP-PLYP-D3(BJ)": -0.16}], "agreement": {"margin": 0.05, "all methods": {"on_each_member's_sign": {"agree": 1, "disagree": 0, "too_close_to_tell": 2}, "on_each_pair's_order": {"agree": 3, "disagree": 0}}, "PBE0-D3(BJ) against ωB97M-V": {"on_each_member's_sign": {"agree": 2, "disagree": 0, "too_close_to_tell": 1}, "on_each_pair's_order": {"agree": 3, "disagree": 0}, "mean_difference": 0.283, "mean_absolute_difference_as_percent_of_the_mean_size": 146.6, "mean_absolute_difference_in_changes_between_members_as_percent_of_their_mean_size": 29.6}, "r²SCAN-D4 against ωB97M-V": {"on_each_member's_sign": {"agree": 1, "disagree": 0, "too_close_to_tell": 2}, "on_each_pair's_order": {"agree": 3, "disagree": 0}, "mean_difference": 0.33, "mean_absolute_difference_as_percent_of_the_mean_size": 170.7, "mean_absolute_difference_in_changes_between_members_as_percent_of_their_mean_size": 7.4}, "B2GP-PLYP-D3(BJ) against ωB97M-V": {"on_each_member's_sign": {"agree": 2, "disagree": 0, "too_close_to_tell": 1}, "on_each_pair's_order": {"agree": 3, "disagree": 0}, "mean_difference": 0.223, "mean_absolute_difference_as_percent_of_the_mean_size": 115.5, "mean_absolute_difference_in_changes_between_members_as_percent_of_their_mean_size": 25.9}}}]}